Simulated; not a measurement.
{"formula": "Rb2TlNpO6", "space_group": "I4/mmm", "property": "Mössbauer parameters", "of": {"nucleus": "237Np"}, "method": {"name": "r²SCAN", "program": "dft", "known_error": "In our tests its isomer shifts missed 6 measured ones by 6 mm/s on average, of a range of 92."}, "notes": ["The parameters are for atoms at rest. They are calculated with harder PAW data than usual. Velocities are for the γ ray of 59.54 keV. The coupling is eQVzz, for the ground level's tabulated quadrupole moment Q of +3886 mb (Stone, IAEA, INDC(NDS)-0833, 2021).", "The isomer shift is against NpAl₂, from the density at the nucleus by a straight line that is fitted to the measured shifts of 6 sites. So few sites, of which only one is in a metal, make the known error itself unsure. The one of Np(VI) was missed by 16 mm/s when it was left out of the fit. We haven't compared this nucleus's calculated couplings with measured ones.", "Spin–orbit coupling is left out, which can move the gradients at and beside Tl and Np. In our tests it moved some heavy elements' by next to nothing, and Bi's in Bi₂Se₃ by over half.", "The remaining notes are on the crystal's structure and ground state.", "Where empty 5f levels set the gap, that in r²SCAN can be far narrower than a hybrid functional's, and we haven't tested it against measurement.", "With spin–orbit coupling a gap in r²SCAN is usually too narrow, so it needn't be nearer the real one than the gap without."], "structure": {"cell": {"a": 6.267, "c": 8.446}, "sites": [["Rb", "4d", 0, 0.5, 0.25], ["Tl", "2a", 0, 0, 0], ["Np", "2b", 0, 0, 0.5], ["O", "4e", 0, 0, 0.2386], ["O", "8h", 0.2827, 0.2827, 0]], "relaxed_in": "r²SCAN", "starting_structure": "a calculated one from the Alexandria database"}, "values": {"sites": {"Np": {"isomer_shift_mm_per_s": -77, "quadrupole_coupling_mm_per_s": -61.27, "Vzz_1e21_V_per_m2": -31.3, "asymmetry": 0, "Vzz_axis": "along c"}}}, "ground_state": {"method": "r²SCAN", "program": "dft", "energy_above_hull_meV_per_atom": 40, "magnetic_order": "none"}, "run_times": {"this_property": ["r²SCAN single point with electric field gradients (10 atoms, 6×6×6 k-mesh, 800 eV cutoff): 14 s on 4 vCPUs (AMD EPYC)."]}}